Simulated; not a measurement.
{"formula": "Mg2Si", "space_group": "Fm-3m", "property": "the phonon spectrum, its stability, and the vibrational entropy and zero-point energy", "method": {"name": "harmonic phonons, starting from the crystal as relaxed in r²SCAN", "program": "dft", "settings": {"functional": "PBEsol"}, "run_in": "PBEsol", "as_run": ["The crystal was first relaxed again in that method, from 21.22 to 21.09 Å³ per atom."], "by_quantity": ["standard entropy: PBEsol, harmonic, at 298 K, on the crystal relaxed again in that", "heat capacity: PBEsol, harmonic, at constant volume, at 298 K, on the crystal relaxed again in that", "highest phonon at Γ without LO–TO splitting: PBEsol, harmonic, on the crystal relaxed again in that"], "in_general": "Force constants come from frozen waves, after relaxing the crystal again if the functional is another, and the LO–TO splitting from Born charges. Anharmonicity is left out, so a structure that heat keeps stable can have imaginary modes. Soft modes depend strongly on the cell, and therefore on the functional. Nine in ten simple crystals' entropies lie within 6% of measured ones (76 tests; CRC Handbook; Robie and Hemingway, 1995). The DFT code gives the forces and Born charges. Our own scripts find the force constants and frequencies at the calculated wavevectors. phonopy interpolates between them, and the scripts sum over its modes."}, "notes": ["Dispersion: every mode's frequency in cm⁻¹ along three lines from Γ, in the reciprocal axes of the conventional cell, up to the wave that doubles the primitive cell. A point with * is interpolated."], "caution": "Some of these results are doubtful; see the notes after them.", "values": {"has_no_imaginary_phonon_by_PBEsol": true, "lowest_optical_phonon_at_Γ_(negative_if_imaginary)_by_PBEsol_in_cm⁻¹": 259, "highest_phonon_at_Γ_without_the_LO_shift_by_PBEsol_in_cm⁻¹": 281, "lowest_phonon_among_the_waves_that_double_the_cell_(negative_if_imaginary)_by_PBEsol_in_cm⁻¹": 116, "most_imaginary_phonon_(negative_or_0_if_there_is_none)_by_PBEsol_in_cm⁻¹": 0, "top_of_the_phonon_spectrum_by_PBEsol_in_cm⁻¹": 345, "mean_phonon_frequency_by_PBEsol_in_cm⁻¹": 224, "ratio_of_the_lowest_phonon_gap's_upper_edge_to_its_lower_(1_if_there_is_no_gap)_by_PBEsol": 1, "zero-point_energy_by_PBEsol_in_meV_per_atom": 41.7, "vibrational_entropy_at_298_K_by_PBEsol_in_J/(K·mol_of_atoms)": 25.7, "harmonic_heat_capacity_at_298_K_by_PBEsol_in_J/(K·mol_of_atoms)": 22.5}, "structure": {"cell": {"a": 6.338}, "sites": [["Mg", "8c", 0.25, 0.25, 0.25], ["Si", "4a", 0, 0, 0]], "relaxed_in": "r²SCAN", "starting_structure": "a measured one from the Crystallography Open Database"}, "notes_on_the_results": {"notes": ["Harmonic phonons with PBEsol, by frozen waves at 8 distinct wavevectors, interpolated by phonopy from a superlattice that is at least 17 Å across. The crystal was first relaxed again in that method, from 21.22 to 21.09 Å³ per atom. With so small a gap the electrons are smeared by 0.15 eV, as a metal's are, which can put some of them across it. The band gap in PBEsol is too small for Born charges, so the LO–TO splitting is left out near Γ, and the top of each band of modes may be too low.", "Structure in PBEsol: {\"group\": \"Fm-3m\", \"cell\": {\"a\": 6.326}, \"sites\": [[\"Mg\", \"8c\", 0.25, 0.25, 0.25], [\"Si\", \"4a\", 0, 0, 0]]} Neighbours: Mg has 4 Si at 2.74 Å and 6 Mg at 3.16 Å. Si has 8 Mg at 2.74 Å [cube].", "Stability: no mode is imaginary at the wavevectors that were calculated, and the interpolation finds none between them, though it can miss a weak instability to a uniform strain.", "At Γ the optical modes are at 259 (×3) and 281 (×3) cm⁻¹. The whole spectrum's top is 345 cm⁻¹.", "On the zone's boundary, where a wave doubles the cell, the lowest mode at each point is 116 cm⁻¹ at L and 155 cm⁻¹ at X. The softest has 57% of its kinetic energy on Mg and 43% on Si, and moves the atoms mostly across the wavevector. Si moves furthest.", "The spectrum has no gap wider than 6 cm⁻¹.", "The mean frequency is 224 cm⁻¹. By element it is 213 for Mg and 245 for Si. At 298 K the root-mean-square displacement along one axis is 0.101 Å for Mg and 0.087 Å for Si.", "The zero-point energy is 41.7 meV per atom, and the vibrational free energy, with it, is 6 meV per atom at 298 K, −103 at 600 K and −306 at 1000 K. At 298 K the entropy is 25.7 and the heat capacity at constant volume 22.5 J/(K·mol of atoms), which is 90% of 3R. These leave out anharmonicity and thermal expansion.", "Along (ζ, 0, 0), ζ = 0: 0 (×3), 259 (×3), 281 (×3); ζ = 1/4*: 58 (×2), 101, 245 (×2), 248, 290 (×2), 308; ζ = 1/2: 99 (×2), 187, 214, 227 (×2), 293 (×2), 342; ζ = 3/4*: 130 (×2), 174, 202 (×2), 248, 297 (×2), 341; ζ = 1: 155, 160 (×2), 171 (×2), 274, 302 (×2), 331.", "Along (ζ, ζ, 0), ζ = 0: as above; ζ = 1/4*: 80, 83, 134, 234, 240, 245, 285, 293, 326; ζ = 1/2: 127, 140, 198, 207, 220, 232, 288, 289, 327; ζ = 3/4*: 144, 165, 169, 178, 203, 282, 285, 298, 314; ζ = 1: 155, 160 (×2), 171 (×2), 274, 302 (×2), 331.", "Along (ζ, ζ, ζ), ζ = 0: as above; ζ = 1/8*: 51 (×2), 88, 247, 251 (×2), 284 (×2), 309; ζ = 1/4: 88 (×2), 166, 230, 239 (×2), 285 (×2), 338; ζ = 3/8*: 109 (×2), 212, 230 (×2), 231, 285 (×2), 328; ζ = 1/2: 116 (×2), 204, 224 (×2), 283, 287 (×2), 289."], "on_the_method": {"caveats": ["The band gap in PBEsol is too small for Born charges, so the LO–TO splitting is left out near Γ, and the top of each band of modes may be too low."]}}, "run_times": {"this_calculation": ["PBEsol single point, 3 runs (3 atoms): from 1 s (5×5×5 k-mesh) to 2 s (16×16×16 k-mesh) on 4 vCPUs (Intel Xeon), summing to 4 s.", "PBEsol single point, 14 runs: from 9 s (3 atoms, 16×16×16 k-mesh) to 69 s (12 atoms, 1,024 k-points) on 16 vCPUs (Intel Xeon), summing to 7.3 min.", "PBEsol relaxation (3 atoms, 7×7×7 k-mesh, 4 steps): 2 s on 4 vCPUs (Intel Xeon).", "phonopy, phonon spectrum and thermal properties from given force constants (3 atoms): 2 s on 4 vCPUs (AMD EPYC).", "phonopy, phonon dispersion from given force constants (3 atoms): 2 s on 4 vCPUs (AMD EPYC).", "Together these used 2.0 vCPU-hours."]}}